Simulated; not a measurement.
{"formula": "Bi3SbS6", "space_group": "P2_1/m", "property": "electronic permittivity and Born charges", "method": {"name": "HSE06 perturbation theory, with the ions held, on the structure from r²SCAN+rVV10", "program": "dft", "known_error": "In our tests of HSE06 on 19 crystals without moments, the electronic permittivity was typically 2% from the measured one, and at worst 35% too low."}, "notes": ["Those differ slightly, which adds to the error of any difference between the runs, and can by itself fail a check.", "The structure's stability wasn't tested in HSE06.", "The values leave out spin–orbit coupling.", "The remaining notes are on the crystal's structure and ground state.", "Without spin–orbit coupling, the gap in r²SCAN+rVV10 of a compound of Pb, Bi or Po can be far wider than the real one, as it is in PbTe and Bi₂Te₃.", "With spin–orbit coupling a gap in r²SCAN+rVV10 is usually too narrow, so it needn't be nearer the real one than the gap without."], "caution": "Some of these results are doubtful; see the notes after them.", "structure": {"cell": {"a": 11.704, "b": 3.963, "c": 11.736, "beta": 107.53}, "sites": [["Bi", "2e", 0.0379, 0.25, 0.335], ["Bi", "2e", 0.4245, 0.25, 0.8485], ["Bi", "2e", 0.6555, 0.25, 0.571], ["Sb", "2e", 0.8138, 0.25, 0.0152], ["S", "2e", 0.0436, 0.25, 0.8898], ["S", "2e", 0.2293, 0.25, 0.2636], ["S", "2e", 0.3933, 0.25, 0.0678], ["S", "2e", 0.4298, 0.25, 0.6042], ["S", "2e", 0.7494, 0.25, 0.2005], ["S", "2e", 0.8746, 0.25, 0.5114]], "relaxed_in": "r²SCAN+rVV10", "starting_structure": "a calculated one from the Alexandria database"}, "values": {"electronic_permittivity": null, "refractive_index": null, "principal_refractive_indices": null, "birefringence": null, "reflectance_below_the_gap": null, "electronic_polarisability_Å3_per_formula_unit": null, "electronic_permittivity_tensor": null, "born_charges_e": null}, "ground_state": {"method": "r²SCAN+rVV10", "program": "dft", "energy_above_hull_meV_per_atom": 32, "magnetic_order": "none"}, "notes_on_the_results": {"notes": ["The numbers that follow are only as calculated, and are too unsure to count as results. The response to a field didn't converge with the k-points of our usual mesh, and a run on a finer one gave no result.", "Electronic permittivity ε∞, with the ions held: 11.73 along b, and from 8.29 to 10.99 in the plane of a and c, with a mean of 10.34. Well below the gap and above the vibrations, the mean gives a refractive index of 3.215, and the birefringence is 0.547. Light that passes straight through the layers has indices of 2.883 and 3.425, which differ by 0.543.", "Born charges in e, as means over directions, with their range over an element's sites: Bi +4.48 to +5.29, Sb +4.88, S −3.84 to −2.80.", "Where the gap without exact exchange is narrow or closed, as it is here, HSE06's electronic permittivity can be far off."]}, "run_times": {"this_property": ["HSE06 single point (20 atoms, 18 k-points): 30 s on 16 vCPUs (AMD EPYC).", "HSE06 DFPT permittivity and Born charges with their ground state (20 atoms, 18 k-points): 36 min on 32 vCPUs (AMD EPYC).", "r²SCAN DFPT permittivity and Born charges with their ground state (20 atoms, 18 k-points): 2.8 min on 16 vCPUs (AMD EPYC).", "r²SCAN DFPT permittivity and Born charges with their ground state (20 atoms, 48 k-points, further k-points of its own for the field's response): 11 min on 4 vCPUs (Intel Xeon 6975P-C).", "HSE06 DFPT permittivity and Born charges with their ground state, unfinished (20 atoms, 81 k-points): 10 h on 32 vCPUs (AMD EPYC).", "Together these used 341 vCPU-hours."]}}